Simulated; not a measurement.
{"material": "amorphous Ta₃₇Si₃₅Zr₂₈ oxide", "family": "amorphous high-κ oxides", "design": {"base": "Zr", "second": "Si", "second_percent": 35, "third": "Ta", "third_percent": 37, "fourth": null, "fourth_percent": 0, "nitrogen": 0}, "nominal_atomic_percent": {"O": 68.6, "Si": 10.99, "Ta": 11.62, "Zr": 8.79}, "method": "The learned potential PET-MAD-S 1.6 cooled 6 melts of about 102 atoms (starting temperature 4300 to 4500 K) at 94 to 99 K/ps, with its pressure corrected to DFT's, to 45% of their starting temperature, and then to 300 K in a few ps. r²SCAN+rVV10 then relaxed each glass's atoms and volume at 0 K. Springs kept the hot anions from pairing. So fast a quench leaves more disorder than a real glass has, and the composition may really crystallise or unmix. VASP then calculated the cells in r²SCAN+rVV10 at one k-point, without spin. A cell counts as relaxed if no force is over 0.15 eV/Å. A learned potential proposes how the ions follow a strain or a field, and directions in which it slides are pinned. That can leave one cell's modulus a fifth too high. The moduli are Voigt's averages, an upper bound. Neighbours are counted within 1.32 times the cation's usual distance to its three nearest anions, and their means are over the cations. The mean bond length averages each kind of bond's median. The formation energy is from the elements' crystals and molecules, whose runs had their own cutoff and k-meshes, with no correction. The electrons' responses are plain r²SCAN's. The spectrum is of independent electrons on a finer mesh, with the empty bands raised by HSE06's shift. Tauc's line is fitted where α is 30,000 to 200,000 per cm, and no gap is given where it ends well below the cells' lowest transitions. The index is at 633 nm, from ε∞ in a finite field, with that spectrum's dispersion.", "check_against_measurements": {"summary": "Against measurements on dense films and bulk glasses of oxides and oxynitrides, this method's mean error, and its root-mean-square error in a change, were: density 1% low and 5% (45 cases); Young's modulus 18% low and 21% (29 cases); index 1% high and 3% (34 cases); dielectric constant κ 3% low and 37% (76 cases); Tauc gap 13% low and 23% (31 cases, and 1 with no value). Over amorphous materials of all sorts, they were 1% high and 2% for 50 bond lengths, and 1% high and 13% for 53 coordination numbers. No formation energy or thermal conductivity was compared.", "properties": {"density": {"bar": "met", "least_change_taken_as_resolved": "12%"}, "Young's modulus": {"bar": "missed, with an error in a change of 21% (23% among films), against a bar of 11% and 64% for predicting no change", "least_change_taken_as_resolved": "26%"}, "refractive index": {"bar": "missed, with an error in a change of 4.1% among films, against a bar of 3.5% and 19% for predicting no change", "least_change_taken_as_resolved": "7%"}, "dielectric constant κ": {"bar": "missed, with an error in a change of 37% (45% among films), against a bar of 15% and 90% for predicting no change", "least_change_taken_as_resolved": "57%"}, "Tauc gap": {"bar": "missed, with an error in a change of 23%, against a bar of 9% and 39% for predicting no change", "least_change_taken_as_resolved": "26%"}, "mean bond length": {"bar": "missed, with an error in a change of 2.7% among films, against a bar of 2% and 22% for predicting no change", "least_change_taken_as_resolved": "4%"}, "mean coordination number": {"bar": "missed, with an error in a change of 13% (15% among films), against a bar of 10% and 69% for predicting no change", "least_change_taken_as_resolved": "17%"}}}, "density_g_per_cm3": {"mean": 4.998, "standard_error": 0.087, "cells": 6}, "youngs_modulus_gpa": {"mean": 77.245, "standard_error": 2.347, "cells": 5}, "refractive_index": {"mean": 1.876, "standard_error": 0.007, "cells": 4}, "static_dielectric_constant": {"mean": 11.796, "standard_error": 0.154, "cells": 4}, "tauc_gap_ev": {"mean": 5.067, "standard_error": 0.061, "cells": 4}, "mean_coordination": {"mean": 5.057, "standard_error": 0.03, "cells": 6}, "mean_bond_length_angstrom": {"mean": 1.903, "standard_error": 0.005, "cells": 6}, "formation_energy_ev_per_atom": {"mean": -3.134, "standard_error": 0.006, "cells": 6}, "reuss_lower_bound_on_youngs_modulus_gpa": 69.763, "neighbours": {"O": {"Si": {"number": 0.638, "median_distance_angstrom": 1.628}, "Ta": {"number": 0.926, "median_distance_angstrom": 1.936}, "Zr": {"number": 0.748, "median_distance_angstrom": 2.098}}, "Si": {"O": {"number": 4.0, "median_distance_angstrom": 1.628}}, "Ta": {"O": {"number": 5.403, "median_distance_angstrom": 1.936}}, "Zr": {"O": {"number": 5.925, "median_distance_angstrom": 2.098}}}, "spectrum": {"note": "Near and below the gap it includes the defect states that so fast a quench leaves.", "photon_energy_ev": [4.1, 4.6, 5.1, 5.6, 6.1, 6.6, 7.1, 7.6, 8.1], "epsilon_2": [0.0, 0.0, 0.049, 0.449, 1.557, 2.959, 3.867, 3.828, 3.531]}, "notes_on_the_results": {"remarks": ["Cell 2 gave no elastic constants. They came out unstable, which this method's noise can cause.", "HSE06's highest filled and lowest empty levels at Γ, which may be a defect's, lie 4.88, 5.13, 5.34, 4.76 eV apart in the cells. It puts the six levels on each side of the gap 1.11 eV further apart, on average, than r²SCAN does.", "Tauc's line is fitted to the cells' mean r²SCAN spectrum of independent electrons, raised by that much, where α is 30,000 to 200,000 cm⁻¹. α first reaches 10,000 cm⁻¹ at 5.25 eV and 100,000 cm⁻¹ at 5.85 eV.", "The cells' own indices are 1.869, 1.894, 1.861, 1.879, and those cells' mean density is 5.069 g/cm³."]}, "run_times": ["melt and quench on the learned potential PET-MAD-S 1.6 (with VASP's single points, to correct its pressure), 6 runs (102 atoms): 6,924 to 9,572 s each on 4 vCPUs (AMD EPYC).", "r²SCAN+rVV10 relaxation in VASP, 6 runs (102 atoms): 489 to 3,442 s each on 16 vCPUs (AMD EPYC, Intel Xeon).", "r²SCAN response to a field in VASP, 4 runs (102 atoms): 1,768 to 2,749 s each on 16 vCPUs (AMD EPYC).", "r²SCAN+rVV10 force constants in VASP, 4 runs (102 atoms): 648 to 888 s each on 16 vCPUs (AMD EPYC).", "r²SCAN+rVV10 elastic constants in VASP, 5 runs (102 atoms): 842 to 1,259 s each on 16 vCPUs (AMD EPYC, Intel Xeon).", "HSE06 levels in VASP, 4 runs (102 atoms): 282 to 331 s each on 16 vCPUs (AMD EPYC).", "r²SCAN optical spectrum in VASP, 4 runs (102 atoms): 695 to 984 s each on 16 vCPUs (AMD EPYC).", "r²SCAN+rVV10 elastic constants in VASP, with no result: 1,198 s on 16 vCPUs (AMD EPYC).", "r²SCAN response to a field in VASP (again, by damped steps, as the Born charges had missed their sum rule) (102 atoms): 3,626 s on 16 vCPUs (AMD EPYC)."]}